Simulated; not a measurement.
{"formula": "Zn3MnS4", "space_group": "P3m1", "property": "orbital make-up of the electronic states", "method": {"name": "r²SCAN, with Löwdin's projections of the states", "program": "our DFT code", "known_error": "In our tests on 61 crystals, our DFT code and VASP agreed within 0.05 eV on a centre and 1 point on a share nine times in ten, but another choice of orbitals often changes a share by 10 to 60% of itself, and typically moves a centre by 0.1 eV, or by 0.3 for an early metal's d and 0.7 for a metal's p."}, "notes": ["Our DFT code projects the states on free atoms' orbitals, made orthogonal by Löwdin's method, and our own script averages over energy, so counts and shares are approximate.", "A shell's centre is the mean energy of the middle 80% of its filled states, over all its element's atoms, and its marks are the means around their 10% and 90% points. Its count includes its share of the bonds, so a formally empty shell has one too.", "In our tests against measurement (in arXiv:1505.05245 and arXiv:2007.11150), r²SCAN put the d states of Zn and Cd 1.6 to 3.2 eV too high.", "Energies are from the valence-band top, and states are counted down to −12 eV, or −17 for Zn 3d and S 3p. A shell may have gaps between its marks, so its centre is a mean and needn't be a level. Weight in a distant band can pull a mark far out, and the centre too.", "The shares of the highest filled and the lowest empty state are means over any states that are degenerate with them. Those within 0.3 eV can differ, since a flatter band nearby can outweigh that state.", "The rest of the states lies in shells that aren't named, such as most elements' outer s, or in no orbital, as between the atoms. Most metals' empty p shells aren't projected on, so their neighbours' counts and shares take in part of that weight.", "The remaining notes are on the crystal's structure and ground state.", "r²SCAN can choose the wrong magnetic order, or give one to a crystal that really has none."], "caution": "The crystal's structure or ground state is in some doubt; see the notes after the results.", "values": {"filled_shells": {"Zn 3d": {"electrons_per_atom": 10.0, "centre_eV": -6.4, "lower_mark_eV": -6.7, "upper_mark_eV": -5.5}, "Mn 3d": {"electrons_per_atom": 5.3, "centre_eV": -2.27, "lower_mark_eV": -3.9, "upper_mark_eV": -0.5}, "S 3p": {"electrons_per_atom": 5.2, "centre_eV": -2.86, "lower_mark_eV": -5.7, "upper_mark_eV": -1.0}}, "shares_within_0.3_eV_of_the_valence_band_top_percent": {"S 3p": 55, "Mn 3d": 40, "Zn 3d": 2, "the rest": 4}, "shares_within_0.3_eV_of_the_conduction_band_bottom_percent": {"Mn 3d": 73, "S 3p": 4, "the rest": 23}, "shares_of_the_highest_filled_state_percent": {"S 3p": 54, "Mn 3d": 41, "Zn 3d": 1, "the rest": 4}, "shares_of_the_lowest_empty_state_percent": {"Mn 3d": 70, "S 3p": 4, "the rest": 26}}, "structure": {"cell": {"a": 3.825, "c": 12.655}, "sites": [["Zn", "1a", 0, 0, 0], ["Zn", "1a", 0, 0, 0.4919], ["Zn", "1b", "1/3", "2/3", 0.2459], ["Mn", "1b", "1/3", "2/3", 0.745], ["S", "1a", 0, 0, 0.307], ["S", "1a", 0, 0, 0.8152], ["S", "1b", "1/3", "2/3", 0.0609], ["S", "1b", "1/3", "2/3", 0.5542]], "relaxed_in": "r²SCAN", "starting_structure": "a calculated one from the Materials Project"}, "ground_state": {"method": "r²SCAN", "program": "our DFT code", "energy_above_hull_meV_per_atom": 10, "magnetic_order": "antiferromagnetic"}, "notes_on_the_results": {"notes": ["The remaining notes are on the crystal's structure and ground state.", "A non-collinear magnetic order, of which none was calculated, is likely to be lower.", "In its magnetic order, a distortion shifts atoms by up to 0.03 Å, which is averaged out in the structure that is given.", "Without a U, the gap in r²SCAN of a compound with moments on an open d shell can be several times too narrow."]}, "run_times": {"this_property": ["Our DFT code, r²SCAN single point with density of states (32 atoms, 4×4×4 k-mesh, 576-point k-mesh for the density of states, spin-polarised): 4.9 min on 16 vCPUs (AMD EPYC)."]}}